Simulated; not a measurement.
{"formula": "La2Co2Cu", "space_group": "Immm", "property": "magnetic ordering temperature, exchange couplings and magnons", "method": {"name": "r²SCAN linear response, with a classical Monte Carlo", "program": "The DFT code and UppASD 6.0.2"}, "notes": ["These values belong to the calculated collinear order, which may well not be the real one, and another order would have others.", "The spins are turned slightly, with all the electrons free to relax, and the energy is mapped on E = −Σ J e·e over pairs of unit vectors, so a positive J favours parallel spins.", "The Curie–Weiss temperature is much rougher than an ordering temperature, and can have the wrong sign where couplings compete.", "A coupling's neighbours are the number of such pairs that an atom of its first site has, on average.", "The remaining notes are on the crystal's structure and ground state.", "r²SCAN puts the magnetic metals Cr, Fe and Co too low in energy beside many of their compounds, so one that has been made can seem unstable, most of all where that element is among its competing phases.", "r²SCAN can give a metal moments that are too large, or that the real one lacks, and can choose the wrong order."], "caution": "Some of these results are doubtful; see the notes after them.", "values": {"neel_temperature_K": 451, "mean_field_temperature_K": 957, "curie_weiss_temperature_K": 713, "model_keeps_the_order": true, "magnon_bandwidth_meV": 823, "fastest_magnon_speed_km_per_s": 56, "mean_spins_with_what_they_induce_μB": {"Co": 1.14}, "chief_couplings": [{"pair": "Co–Co", "distance_Å": 2.4, "neighbours": 1, "spins": "parallel", "J_meV": 129.7}, {"pair": "Co–Co", "distance_Å": 2.4, "neighbours": 1, "spins": "parallel", "J_meV": 78.9}, {"pair": "Co–Co", "distance_Å": 5.11, "neighbours": 4, "spins": "opposed", "J_meV": -2.6}, {"pair": "Co–Co", "distance_Å": 5.15, "neighbours": 2, "spins": "parallel", "J_meV": 4.2}, {"pair": "Co–Co", "distance_Å": 5.15, "neighbours": 2, "spins": "parallel", "J_meV": 2.1}, {"pair": "Co–Co", "distance_Å": 5.64, "neighbours": 8, "spins": "opposed", "J_meV": -2.2}]}, "structure": {"cell": {"a": 4.557, "b": 4.802, "c": 9.137}, "sites": [["La", "4i", 0, 0, 0.3106], ["Co", "4g", 0, 0.2503, 0], ["Cu", "2b", 0, 0.5, 0.5]], "relaxed_in": "r²SCAN", "starting_structure": "a guess, made by putting other elements into a known structure and scaling its cell"}, "ground_state": {"method": "r²SCAN", "program": "dft", "energy_above_hull_meV_per_atom": 87, "magnetic_order": "antiferromagnetic"}, "notes_on_the_results": {"notes": ["In this calculation it is a metal.", "All of one atom's couplings add up to: Co +247 meV. In such a sum each counts as positive where it favours this order. The model fades them out between 12 and 24 Å, and each sum is of the faded ones, though the chief couplings are given whole. In the model, parallel spins lie 32 meV per spin above this order, with the structure held.", "In the model this order is stable against every small turn, so no spiral, canting or other order lies lower.", "Moments this small change their size as they turn, which the model leaves out, so the temperatures may be wrong by a factor of two or more.", "The magnons are from linear spin-wave theory without anisotropy. The long waves' speed in the slowest direction couldn't be settled. The higher magnons would be broadened by the electrons' spin flips. The model holds these small moments at a fixed size, so its magnons may be far off.", "The response is on a k-mesh of 432 points, with a smearing of 0.1 eV.", "A metal's distant couplings converge slowly. In our test on 142 metals of up to 16 atoms, by the force theorem, a k-mesh 1.5 times as fine, with the couplings faded out by 36 Å, changed the mean-field temperature by a median 1%. It changed those stiffnesses and magnon speeds that we would give as values by a median 3%, and one in ten by over 14%, and it reversed the order's stability against small turns in 9 of the metals.", "The remaining notes are on the crystal's structure and ground state.", "The crystal's relaxation moved far from the starting structure."]}, "run_times": {"this_property": ["r²SCAN single point (10 atoms, 72 k-points, spin-polarised, light settings): 9 s on 4 vCPUs (AMD EPYC).", "r²SCAN single point with exchange couplings (10 atoms, 432 k-points, spin-polarised): 8.3 min on 16 vCPUs (Intel Xeon).", "UppASD, classical Heisenberg Monte Carlo temperature scan with the model's ground state and spin waves (4 spins and 2,336 couplings per cell, supercells of some thousands of spins): 4.4 min on 4 vCPUs (AMD EPYC).", "Together these used 2.5 vCPU-hours."]}}